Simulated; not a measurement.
{"formula": "Na2CeSn3Se6", "space_group": "C2/m", "property": "Mössbauer parameters", "of": {"nucleus": "119Sn"}, "method": {"name": "r²SCAN+rVV10", "program": "dft", "known_error": "In our tests its isomer shifts missed 27 measured ones by 0.12 mm/s on average, and its splittings were typically a quarter off, and too large for tin(II)."}, "notes": ["The parameters are for atoms at rest. Velocities are for the γ ray of 23.87 keV. The splitting has the sign of eQVzz, for the excited level's tabulated quadrupole moment Q of −132 mb (Stone, IAEA, INDC(NDS)-0833, 2021). A site's number counts its element's sites in the structure's order.", "The isomer shift is against CaSnO₃ or SnO₂, from the density at the nucleus by a straight line that is fitted to the measured shifts of 27 sites. How well it ranks similar crystals hasn't been tested.", "Spin–orbit coupling is left out, which can move the gradients at and beside Ce and Sn. In our tests it moved some heavy elements' by next to nothing, and Bi's in Bi₂Se₃ by over half.", "Where the asymmetry is near 1, the signs and Vzz's axis say little.", "The remaining notes are on the crystal's structure and ground state.", "r²SCAN leaves the 4f electron of trivalent Ce at the Fermi level, which can make an insulator a metal. A partly filled 4f shell has several states in r²SCAN, and a calculation can end in one that is up to 0.1 eV per atom above the lowest."], "caution": "The crystal's structure or ground state is in some doubt; see the notes after the results.", "values": {"sites": {"Sn1": {"isomer_shift_mm_per_s": 3.83, "quadrupole_splitting_mm_per_s": -0.53, "Vzz_1e21_V_per_m2": 6.35, "asymmetry": 0.24, "Vzz_axis": "towards a neighbouring Se"}, "Sn2": {"isomer_shift_mm_per_s": 3.8, "quadrupole_splitting_mm_per_s": -0.19, "Vzz_1e21_V_per_m2": 2.11, "asymmetry": 0.82, "Vzz_axis": "at 46° to its shortest bond (to Se)"}}, "mean_isomer_shift_mm_per_s": 3.81}, "structure": {"cell": {"a": 7.244, "b": 12.506, "c": 7.42, "beta": 108.53}, "sites": [["Na", "4g", 0, 0.3322, 0], ["Ce", "2a", 0, 0, 0], ["Sn", "2d", 0, 0.5, 0.5], ["Sn", "4h", 0, 0.1645, 0.5], ["Se", "4i", 0.2329, 0, 0.744], ["Se", "8j", 0.2397, 0.1574, 0.2414]], "relaxed_in": "r²SCAN+rVV10", "starting_structure": "a calculated one from the Alexandria database"}, "ground_state": {"method": "r²SCAN+rVV10", "program": "dft", "energy_above_hull_meV_per_atom": 45, "magnetic_order": "none"}, "notes_on_the_results": {"notes": ["By Löwdin's projections, Sn1's valence shell holds 1.90 s and 1.66 p electrons, of which the p orbital along the axis of Vzz holds 0.52 electrons, and the two across it 0.57 each on average; Sn2's valence shell holds 1.89 s and 1.67 p electrons, of which the p orbital along the axis of Vzz holds 0.55 electrons, and the two across it 0.56 each on average. These counts move charge from anions to cations, so they compare only between sites with like neighbours, and to about 0.03 electron. In our tests an imbalance of under 0.2 electron followed the gradient poorly. In a few test crystals an s electron was worth about +3.6 mm/s of shift, and a p electron −0.4.", "The remaining notes are on the crystal's structure and ground state.", "In r²SCAN+rVV10, a gap as narrow as this crystal's is often half the real one, or less.", "Its Ce comes out tetravalent, with no moment, which is doubtful in a compound without N, O, F or Cl: in our tests Ce was trivalent in all 30 such compounds that had a gap and a measured structure, though most of their formulas ask for that. So the real crystal, if it exists, may have moments on Ce, and then a narrower gap or none, whatever the method's usual error."]}, "run_times": {"this_property": ["r²SCAN+rVV10 single point with electric field gradients (12 atoms, 5×5×5 k-mesh): 35 s on 16 vCPUs (Intel Xeon).", "r²SCAN+rVV10 single point (12 atoms, 5×5×5 k-mesh): 45 s on 16 vCPUs (Intel Xeon).", "Together these used 21 vCPU-minutes."]}}